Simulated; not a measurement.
{"formula": "MgPt6Cu", "space_group": "Fm-3m", "property": "Bader charges", "method": {"name": "r²SCAN, with Bader's analysis of the density", "program": "our DFT code", "known_error": "In our tests on over 100 crystals, our DFT code's and VASP's mean charges of an element differed by 0.01 e in the median, and by about 0.3 e at most, in perchlorates, where our DFT code's match a calculation with all the electrons."}, "notes": ["A Bader charge is not an oxidation state: in a salt it's usually smaller, and in an alloy it also counts how the atoms share the space.", "Our own script averages the atoms' charges, and gives any maximum of the density on a bond between two like atoms of a non-metal or metalloid to those atoms.", "Electrons between the atoms, as in an electride, count as an atom's unless the density has a maximum there.", "The values leave out spin–orbit coupling."], "caution": "The crystal's structure or ground state is in some doubt; see the notes after the results.", "structure": {"cell": {"a": 7.797}, "sites": [["Mg", "4a", 0, 0, 0], ["Pt", "24d", 0, 0.25, 0.25], ["Cu", "4b", 0.5, 0.5, 0.5]], "relaxed_in": "r²SCAN", "starting_structure": "a calculated one, made by putting other elements into a structure from the Materials Project or the Crystallography Open Database and relaxing it with the learned potential PET-OMat"}, "values": {"mean_charges_e": {"Mg": 1.66, "Pt": -0.36, "Cu": 0.52}, "mean_basin_volumes_Å3": {"Mg": 4.8, "Pt": 17.3, "Cu": 10.1}}, "ground_state": {"method": "r²SCAN", "program": "our DFT code", "energy_above_hull_meV_per_atom": 11, "magnetic_order": "none"}, "notes_on_the_results": {"notes": ["The remaining notes are on the crystal's structure and ground state.", "Another structure of this formula, one from Alexandria in space group P4/mmm, lies 11 meV per atom below the crystal."]}, "run_times": {"this_property": ["Our DFT code, r²SCAN single point with Bader charges (8 atoms, 9×9×9 k-mesh): 13 s on 4 vCPUs (AMD EPYC)."]}}